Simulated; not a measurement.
{"formula": "Sc2CoGaSe", "space_group": "P4/nmm", "property": "a calculation that gave no result", "of": {"calculation": "the spins' linear response", "settings": {"transition": "Néel", "functional": "r2SCAN"}}, "method": {"name": "the spins' linear response, for the crystal as relaxed in r²SCAN", "program": "dft"}, "notes": ["The remaining notes are on the crystal's structure and ground state.", "r²SCAN can give a metal moments that are too large, or that the real one lacks, and can choose the wrong order."], "structure": {"origin_choice": 2, "cell": {"a": 3.942, "c": 11.632}, "sites": [["Sc", "2c", 0.25, 0.25, 0.1576], ["Sc", "2c", 0.25, 0.25, 0.6289], ["Co", "2a", 0.75, 0.25, 0], ["Ga", "2c", 0.25, 0.25, 0.8772], ["Se", "2c", 0.25, 0.25, 0.3921]], "relaxed_in": "r²SCAN", "starting_structure": "a calculated one from the Alexandria database"}, "ground_state": {"method": "r²SCAN", "program": "dft", "energy_above_hull_meV_per_atom": 18, "magnetic_order": "antiferromagnetic"}, "notes_on_the_results": {"notes": ["The calculation in r²SCAN gave no ordering temperature. The response couldn't be completed, as happens where a moment dies on the finer mesh or the state is unstable, so there are no values."]}, "run_times": {"this_calculation": ["r²SCAN single point (20 atoms, 50 k-points, spin-polarised, light settings): 27 s on 4 vCPUs (AMD EPYC).", "r²SCAN single point with exchange couplings, stopped by an error (20 atoms, 507 k-points, spin-polarised): 1.8 min on 32 vCPUs (AMD EPYC).", "Together these used 58 vCPU-minutes."]}}